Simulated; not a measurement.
{"formula": "LaRh2SnAs", "space_group": "P4/nmm", "property": "relaxed structure and formation energy", "method": {"name": "r²SCAN", "program": "dft", "known_error": "On compounds other than oxides and halides in our tests, it missed measured formation enthalpies by 0.06 eV per atom and volumes by 1.6% on average. Its competing phases and elements may have used any of our builds. Put on one zero, their energies agreed within 0.13 meV per atom in nine of ten, but about one magnetic run in fifty ended in another state."}, "notes": ["A learned potential took the relaxation's first steps, and DFT finished it. No distortion of lower symmetry was looked for, except any that an order of spins or orbitals brings, so the crystal may be unstable against one.", "The values with spin–orbit coupling rest on a further run, with no atom moved. All the others leave it out.", "The hull is built from a list of measured and predicted phases of these elements, in the same method. Most of those were relaxed by a learned potential and then loosely by DFT, which in a few left the potential's cell as it was.", "In our tests the cohesive energies of 22 transition metals missed by 0.4 eV per atom on average, and a compound carries its elements' errors in proportion.", "The states at the Fermi level are averaged over about 0.1 eV.", "A label such as Rh1 counts that element's sites, in the structure's order.", "Our list of phases has no other structure of this formula, so none was compared.", "r²SCAN puts grey tin, the reference for Sn, about 0.1 eV per atom too far below white tin, the metal (against the real difference in Mehl et al., arXiv:2010.07168). So a metal's formation energy can be about 0.1 eV too high for each Sn atom, as our fit to measured intermetallics also finds, with a wide scatter. That changes its energy above the hull only where elemental Sn is a competing phase."], "structure": {"origin_choice": 2, "cell": {"a": 4.508, "c": 10.052}, "sites": [["La", "2c", 0.25, 0.25, 0.27], ["Rh", "2a", 0.75, 0.25, 0], ["Rh", "2c", 0.25, 0.25, 0.6002], ["Sn", "2c", 0.25, 0.25, 0.8647], ["As", "2b", 0.75, 0.25, 0.5]], "relaxed_in": "r²SCAN", "before_relaxation": {"source": "a calculated one from the Open Quantum Materials Database", "space_group": "P4/nmm", "origin_choice": 2, "cell": {"a": 4.522, "c": 10.132}, "sites": [["La", "2c", 0.25, 0.25, 0.2694], ["Rh", "2a", 0.75, 0.25, 0], ["Rh", "2c", 0.25, 0.25, 0.6023], ["Sn", "2c", 0.25, 0.25, 0.864], ["As", "2b", 0.75, 0.25, 0.5]]}}, "values": {"formation_energy_eV_per_atom": -0.945, "energy_above_hull_meV_per_atom": 36, "cohesive_energy_eV_per_atom": 5.13, "band_gap_eV": 0.0, "states_at_fermi_level_per_eV_per_atom": 0.42, "unenhanced_sommerfeld_coefficient_mJ_per_K2_per_mol_of_atoms": 0.98, "density_g_per_cm3": 8.75, "volume_Å3_per_atom": 20.43, "magnetic_order": "none", "formation_energy_with_spin_orbit_eV_per_atom": -0.944, "band_gap_with_spin_orbit_eV": 0.0, "states_at_fermi_level_with_spin_orbit_per_eV_per_atom": 0.41, "dimensions_of_bonding": 3, "is_polar": false, "nearest_neighbours_Å": {"Rh–As": 2.47, "Rh–Sn": 2.63, "La–As": 3.23}, "neighbours": {"La": "4 As at 3.23 Å, 9 Rh (1 at 3.32, 4 at 3.44 and 4 at 3.53 Å) and 4 Sn at 3.46 Å [1 more Sn at 4.07 Å]", "Rh1": "4 Sn at 2.63 Å, 4 Rh at 3.19 Å and 4 La at 3.53 Å", "Rh2": "4 As at 2.47 Å, 1 Sn at 2.66 Å and 5 La (1 at 3.32 and 4 at 3.44 Å)", "Sn": "5 Rh (4 at 2.63 and 1 at 2.66 Å) and 4 La at 3.46 Å [1 more La at 4.07 Å]", "As": "4 Rh at 2.47 Å and 4 La at 3.23 Å [distorted AsRh₄La₄ triangular dodecahedron]"}, "lowest_mixture_of_other_formulas": [{"formula": "LaRh3As2", "space_group": "C2/m", "share_of_atoms": 0.3, "formation_energy_eV_per_atom": -0.96, "structure_is_from": "Alexandria"}, {"formula": "LaRh3Sn2", "space_group": "P6mm", "share_of_atoms": 0.3, "formation_energy_eV_per_atom": -0.762, "structure_is_by_analogy": true}, {"formula": "LaAs", "space_group": "Fm-3m", "share_of_atoms": 0.2, "formation_energy_eV_per_atom": -1.838, "structure_is_from": "the Materials Project"}, {"formula": "RhSn", "space_group": "Pnma", "share_of_atoms": 0.2, "formation_energy_eV_per_atom": -0.488, "structure_is_by_analogy": true}], "energy_above_that_mixture_meV_per_atom": 36}, "notes_on_the_results": {"notes": ["Through its 4 As, La shares a face with 1 Rh, edges with 4 La and 4 Rh, and corners with 4 La (La–As–La 89°) and 4 Rh. Through its 4 As, Rh2 shares a face with 1 La, edges with 4 La and 4 Rh, and corners with 4 La and 4 Rh (Rh–As–Rh 132°). That count leaves out Sn.", "The formation energy is relative to double hcp La, fcc Rh, grey Sn and black As (not its usual form).", "The RhSn in the mixture lies 27 meV per atom below a measured form, which is in space group P2_13 (COD 1538742).", "No lower state came from starting with parallel or opposed spins."]}, "run_times": {"relaxation_and_ground_state": ["The learned potential PET-MAD, first guess at the structure, which DFT may not use (10 atoms): 11 s on 4 vCPUs (AMD EPYC).", "r²SCAN single point, 9 runs (10 atoms): from 10 s (192 k-points, light settings) to 25 s (192 k-points, spin-polarised, light settings) on 4 vCPUs (AMD EPYC), summing to 2.4 min.", "r²SCAN single point, 3 runs (20 atoms, spin-polarised, light settings): from 15 s (98 k-points) to 20 s (100 k-points) on 16 vCPUs (AMD EPYC), summing to 52 s.", "r²SCAN relaxation, 2 runs (10 atoms): 12 s (192 k-points, 6 steps) and 19 s (432 k-points, 4 steps) on 16 vCPUs (AMD EPYC).", "r²SCAN single point with band energies (10 atoms, 216 k-points, bands at 115 k-points): 10 s on 16 vCPUs (AMD EPYC).", "r²SCAN single point with density of states (10 atoms, 147 k-points, 1,176-point k-mesh for the density of states): 12 s on 16 vCPUs (AMD EPYC).", "r²SCAN+SOC single point with density of states (10 atoms, 147 k-points, 1,176-point k-mesh for the density of states): 31 s on 16 vCPUs (AMD EPYC).", "Together these used 47 vCPU-minutes."]}}